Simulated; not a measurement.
{"material": "amorphous SiO₂/largely crystalline HfO₂ with an oxide layer of 75% Al and 25% Eu", "family": "dipole layers between amorphous silica and largely crystalline hafnia", "design": {"dopant": "Eu", "codopant": "Al", "share": 75}, "added_cations_1e14_per_cm2": {"Al": 5.44, "Eu": 1.81}, "method": "Learned potentials made this structure. NEP89 quenched the two films, and PET-MAD relaxed them, and then, with every mass set to 25 u, melted the middle of the stack at 5000 K, held it at 3200 K for 4.5 ps, cooled it to 1400 K in 9 ps and then to 100 K, and relaxed it. r²SCAN in VASP at 420 eV (PAW, Γ point, dipole correction) then relaxed it for up to 12 steps, towards 0.12 eV/Å. Atoms tagged 0 stayed where the potentials put them, and those tagged 2 moved as one body. A threshold shift is the vacuum step of a blank, which is the same stack with a layer of HfO₂, less this stack's. The learned potential is poor for open 4f shells, so it melted Y in place of Eu, and only the DFT relaxation tells the two apart. There Eu is trivalent, with its 4f electrons held in the core, so their levels are left out of the gap. Our DFT code has no PAW file of Eu, Gd or Yb with 4f in the core, so VASP calculated these cells. The undoped ones are our DFT code's.", "check_against_measurements": "This method missed its check: for six elements, differences between mean shifts were 0.32 V off, where 0.25 was allowed and predicting no change gives 0.44. That supports a large change's direction, and not its size. The other quantities are unchecked. Measured with Al alone, in other stacks: +40 mV for each 10¹⁴/cm² (Suarez-Segovia et al., IEEE Electron Device Letters), and +0.12 V for 0.56 nm of its oxide (Zheng et al., IEEE Transactions on Electron Devices, 2022). No measured shift was compared for Eu.", "limits": "There is no silicon channel, gate metal or fixed charge, and the layer was put at the interface by hand. The potentials have no explicit long-range electrostatics. PET-MAD's energies favour large dipoles more than r²SCAN's do, so it probably exaggerates differences between layers. The slab's free faces can set its gap. The melt's height is fixed by an assumed volume for each oxide, which the added thickness mostly repeats.", "note": "This is one small glass. Its step scatters from glass to glass by 0.6 to 1.2 V, depending on the layer, so only the mean of many is a prediction. A state's shares are of its weight inside VASP's PAW spheres, and another division would give other shares.", "zero_of_the_shifts": "The blank only adds HfO₂ to HfO₂, which should shift nothing, yet its vacuum step lies 0.26 ± 0.05 V from that of the stack with no layer, for an unknown cause. So the zero of these shifts is unsure by about that much, and those from the blank were mostly more negative than the measured ones.", "threshold_shift_of_all_cells_V": {"mean": 0.061, "standard_error": 0.088, "cells": 125, "mean_from_the_stack_with_no_layer": 0.329}, "r2SCAN": {"vacuum_step_hafnia_less_silica_eV": -0.974, "slab_gap_eV": 4.501, "highest_filled_state_shares": {"Si": 0.0, "O": 0.94, "Hf": 0.06, "Al": 0.0, "Eu": 0.01}, "lowest_empty_state_shares": {"Si": 0.0, "O": 0.15, "Hf": 0.85, "Al": 0.0, "Eu": 0.0}, "threshold_shift_V": -0.506, "largest_force_left_eV_per_angstrom": 0.066, "dopants": {"Al": {"effective_coordination_number": 3.91, "oxygen_bond_angstrom": 1.761, "share_of_its_oxygens_on_Si": 0.79, "share_of_its_oxygens_on_Hf": 0.16}, "Eu": {"effective_coordination_number": 4.62, "oxygen_bond_angstrom": 2.272, "share_of_its_oxygens_on_Si": 0.55, "share_of_its_oxygens_on_Hf": 0.55}}, "Si_O_Si_bridges": 37, "oxygens_on_one_Si": 21, "O_O_bonds": 0}, "structure_from_the_learned_potentials": {"cell_angstrom": [10.5, 10.5, 29.0], "elements": "Si O Si O O O O O O Si O O Si O O O Si O O O Si O O O Si O O O O O Si O Si Si Si Si Si Si O O O O O Si Si O O O Si O O Si O Si Si O O Si O Si O O O O Si O O O O O Si O O Hf O O O O O O O O Hf Hf O Hf O O Hf O O O O O O O O O Hf Hf Hf Hf Hf Hf Hf O Hf O O O O O Hf Hf Hf Hf O O O Hf O O O Hf O O O Hf O O O O O Hf Hf O O O O Hf O Hf O O Al O O Eu O Eu Al O Al O Al O O Al Al O O O O O", "tags": "00101001100001000111111100000101000011100011011011010110011001000110111021122122111211212121211222121211122111121121221122221122221212211212122111111111111111111111", "positions_angstrom": [[4.132, 8.754, 6.175], [2.688, 8.373, 5.473], [4.21, 1.673, 11.986], [7.721, 10.191, 6.536], [1.63, 9.826, 13.973], [3.812, 10.216, 6.783], [1.936, 1.716, 6.293], [4.45, 2.755, 10.596], [1.813, 1.012, 16.049], [5.612, 3.394, 6.887], [0.353, 2.418, 8.383], [10.269, 0.332, 6.889], [8.254, 7.881, 8.71], [9.437, 2.87, 10.537], [8.756, 3.938, 8.145], [3.432, 5.638, 8.593], [9.342, 2.672, 8.976], [4.705, 5.124, 16.132], [0.625, 4.281, 12.107], [6.858, 2.417, 10.783], [9.294, 10.249, 12.507], [6.273, 5.002, 10.525], [7.051, 1.672, 13.487], [1.44, 6.065, 10.147], [0.407, 1.832, 6.845], [3.043, 1.366, 8.563], [9.001, 9.326, 8.693], [4.945, 4.82, 6.463], [0.233, 7.231, 5.794], [0.055, 7.586, 14.373], [9.237, 6.753, 6.233], [3.365, 7.893, 10.135], [8.638, 3.799, 6.518], [2.546, 6.866, 9.218], [3.883, 5.871, 7.038], [1.753, 7.31, 6.32], [1.758, 4.817, 11.126], [8.328, 9.862, 15.486], [4.465, 2.479, 13.318], [9.83, 2.774, 6.018], [2.514, 5.866, 6.143], [5.71, 3.415, 8.491], [2.699, 3.394, 17.907], [2.756, 6.289, 13.429], [7.04, 8.724, 6.317], [5.944, 7.396, 11.709], [2.965, 5.25, 12.178], [8.46, 1.379, 8.499], [5.946, 3.499, 10.078], [5.181, 0.368, 11.82], [4.424, 7.41, 7.063], [0.847, 8.522, 13.381], [5.634, 8.903, 5.513], [7.011, 6.329, 11.226], [8.013, 4.939, 13.977], [9.16, 6.843, 7.856], [8.917, 5.226, 5.805], [2.925, 2.237, 9.93], [7.968, 7.11, 10.127], [3.354, 1.25, 6.994], [6.888, 8.104, 7.838], [2.116, 3.588, 10.077], [7.098, 3.296, 6.222], [4.581, 2.198, 6.483], [8.854, 0.055, 7.649], [2.28, 8.694, 16.186], [9.79, 1.348, 12.902], [1.863, 7.658, 7.94], [7.838, 5.675, 12.524], [8.136, 10.422, 11.426], [2.394, 10.157, 15.389], [8.114, 7.74, 5.57], [9.127, 1.603, 23.473], [6.874, 1.591, 18.047], [5.208, 7.386, 17.397], [6.318, 1.601, 23.523], [9.128, 5.106, 23.47], [8.003, 8.565, 19.849], [1.388, 3.352, 21.711], [3.883, 8.602, 23.474], [5.431, 10.362, 17.733], [2.724, 5.149, 19.863], [1.548, 8.68, 18.14], [10.422, 10.35, 23.099], [7.758, 3.355, 17.784], [3.984, 3.46, 19.426], [3.878, 1.608, 23.469], [0.038, 5.139, 19.607], [7.755, 1.603, 22.0], [5.828, 1.819, 16.003], [3.919, 6.851, 21.514], [2.773, 10.37, 18.118], [9.134, 8.604, 23.473], [2.773, 1.642, 19.868], [0.174, 3.374, 17.74], [3.875, 5.106, 23.474], [6.317, 5.101, 23.524], [3.913, 3.359, 21.514], [3.764, 6.749, 15.952], [5.172, 6.852, 23.1], [6.755, 8.644, 18.13], [2.507, 5.103, 21.998], [9.255, 3.386, 19.338], [9.216, 6.768, 19.355], [4.169, 6.863, 19.323], [6.638, 3.353, 21.71], [10.425, 6.852, 23.095], [5.33, 8.613, 19.61], [7.961, 1.679, 19.831], [6.705, 4.181, 14.59], [10.469, 1.624, 19.54], [9.164, 3.351, 21.516], [1.342, 5.019, 18.15], [1.439, 1.599, 18.015], [7.755, 5.103, 21.999], [4.182, 10.438, 19.428], [9.167, 10.351, 21.516], [1.068, 5.103, 23.521], [7.802, 6.9, 17.88], [9.468, 10.298, 19.406], [1.068, 1.601, 23.527], [6.324, 8.604, 23.525], [6.641, 10.351, 21.708], [5.168, 3.353, 23.098], [3.986, 10.257, 15.003], [10.475, 9.218, 12.163], [6.643, 6.854, 21.713], [5.175, 10.351, 23.098], [1.391, 10.353, 21.711], [3.918, 10.349, 21.517], [0.058, 6.584, 17.356], [9.168, 6.854, 21.513], [9.078, 8.692, 16.276], [2.51, 8.604, 22.0], [2.504, 1.603, 22.0], [5.275, 1.86, 19.233], [2.695, 6.695, 17.822], [1.394, 6.854, 21.706], [8.063, 5.079, 19.898], [10.418, 3.351, 23.1], [7.957, 10.378, 18.055], [7.76, 8.603, 22.001], [1.075, 8.601, 23.523], [2.785, 8.512, 19.809], [5.835, 2.661, 14.431], [1.993, 7.574, 12.673], [8.53, 5.855, 15.213], [4.221, 8.483, 11.952], [8.622, 9.739, 13.882], [6.58, 5.213, 17.143], [9.704, 7.103, 15.818], [2.237, 5.812, 14.865], [5.349, 0.1, 15.97], [4.121, 7.128, 13.875], [8.659, 1.877, 14.237], [2.76, 1.301, 11.294], [6.74, 9.537, 15.747], [9.928, 3.07, 12.155], [6.878, 1.024, 11.811], [5.194, 5.067, 19.008], [0.008, 8.408, 19.482], [8.668, 0.972, 15.715], [9.017, 3.588, 13.679], [0.319, 10.298, 17.892]]}, "structure_after_r2SCAN": {"cell_angstrom": [10.5, 10.5, 29.0], "elements": "Si O Si O O O O O O Si O O Si O O O Si O O O Si O O O Si O O O O O Si O Si Si Si Si Si Si O O O O O Si Si O O O Si O O Si O Si Si O O Si O Si O O O O Si O O O O O Si O O Hf O O O O O O O O Hf Hf O Hf O O Hf O O O O O O O O O Hf Hf Hf Hf Hf Hf Hf O Hf O O O O O Hf Hf Hf Hf O O O Hf O O O Hf O O O Hf O O O O O Hf Hf O O O O Hf O Hf O O Al O O Eu O Eu Al O Al O Al O O Al Al O O O O O", "tags": "00101001100001000111111100000101000011100011011011010110011001000110111021122122111211212121211222121211122111121121221122221122221212211212122111111111111111111111", "positions_angstrom": [[4.132, 8.754, 6.175], [2.688, 8.373, 5.473], [4.125, 1.75, 11.914], [7.721, 10.191, 6.536], [1.542, 9.79, 13.568], [3.812, 10.216, 6.783], [1.936, 1.716, 6.293], [4.355, 2.845, 10.543], [1.68, 0.973, 15.64], [5.612, 3.394, 6.887], [0.353, 2.418, 8.383], [10.269, 0.332, 6.889], [8.254, 7.881, 8.71], [9.407, 2.872, 10.522], [8.756, 3.938, 8.145], [3.432, 5.638, 8.593], [9.342, 2.672, 8.976], [4.574, 4.972, 15.821], [0.582, 4.32, 12.028], [6.789, 2.617, 10.814], [9.211, 10.278, 12.251], [6.093, 5.162, 10.458], [6.959, 1.713, 13.362], [1.366, 6.087, 10.055], [0.407, 1.832, 6.845], [3.043, 1.366, 8.563], [9.001, 9.326, 8.693], [4.945, 4.82, 6.463], [0.233, 7.231, 5.794], [-0.114, 7.594, 14.024], [9.237, 6.753, 6.233], [3.383, 7.892, 10.108], [8.638, 3.799, 6.518], [2.546, 6.866, 9.218], [3.883, 5.871, 7.038], [1.753, 7.31, 6.32], [1.686, 4.818, 10.996], [8.198, 9.837, 15.197], [4.332, 2.558, 13.243], [9.83, 2.774, 6.018], [2.514, 5.866, 6.143], [5.71, 3.415, 8.491], [2.542, 3.348, 17.475], [2.636, 6.248, 13.199], [7.04, 8.724, 6.317], [5.988, 7.536, 11.734], [2.947, 5.2, 11.986], [8.46, 1.379, 8.499], [5.845, 3.63, 10.065], [5.127, 0.485, 11.691], [4.424, 7.41, 7.063], [0.717, 8.487, 13.027], [5.634, 8.903, 5.513], [6.945, 6.401, 11.183], [7.985, 4.909, 13.816], [9.16, 6.843, 7.856], [8.917, 5.226, 5.805], [2.851, 2.279, 9.874], [7.956, 7.127, 10.112], [3.354, 1.25, 6.994], [6.888, 8.104, 7.838], [2.01, 3.606, 9.937], [7.098, 3.296, 6.222], [4.581, 2.198, 6.483], [8.854, 0.055, 7.649], [2.134, 8.666, 15.798], [9.74, 1.336, 12.762], [1.863, 7.658, 7.94], [7.796, 5.64, 12.384], [8.052, 10.551, 11.193], [2.272, 10.114, 15.001], [8.114, 7.74, 5.57], [8.943, 1.568, 23.024], [6.713, 1.521, 17.689], [5.081, 7.311, 17.046], [6.134, 1.566, 23.074], [8.944, 5.071, 23.021], [7.833, 8.524, 19.451], [1.204, 3.317, 21.262], [3.699, 8.567, 23.025], [5.263, 10.276, 17.354], [2.519, 5.078, 19.437], [1.361, 8.628, 17.726], [10.238, 10.315, 22.65], [7.66, 3.237, 17.386], [3.805, 3.413, 19.003], [3.694, 1.573, 23.02], [-0.145, 5.094, 19.156], [7.571, 1.568, 21.551], [5.669, 1.776, 15.76], [3.735, 6.816, 21.065], [2.607, 10.324, 17.695], [8.949, 8.569, 23.024], [2.582, 1.607, 19.426], [0.028, 3.343, 17.316], [3.691, 5.071, 23.025], [6.133, 5.066, 23.075], [3.728, 3.324, 21.065], [3.673, 6.614, 15.679], [4.988, 6.817, 22.65], [6.584, 8.595, 17.783], [2.322, 5.069, 21.549], [9.113, 3.34, 18.908], [9.083, 6.747, 18.955], [4.002, 6.831, 18.954], [6.454, 3.318, 21.261], [10.24, 6.818, 22.646], [5.148, 8.566, 19.24], [7.798, 1.633, 19.433], [6.664, 4.192, 14.437], [10.296, 1.59, 19.095], [8.98, 3.316, 21.067], [1.201, 4.97, 17.738], [1.284, 1.557, 17.598], [7.57, 5.068, 21.55], [3.994, 10.396, 19.005], [8.983, 10.316, 21.066], [0.884, 5.068, 23.072], [7.7, 6.924, 17.486], [9.312, 10.262, 18.991], [0.883, 1.566, 23.078], [6.14, 8.569, 23.076], [6.457, 10.317, 21.258], [4.983, 3.318, 22.648], [3.872, 10.211, 14.585], [10.341, 9.213, 11.829], [6.459, 6.819, 21.264], [4.991, 10.316, 22.649], [1.207, 10.318, 21.262], [3.733, 10.314, 21.067], [-0.006, 6.65, 17.02], [8.983, 6.819, 21.064], [8.962, 8.68, 15.972], [2.326, 8.569, 21.55], [2.32, 1.568, 21.551], [5.08, 1.813, 18.817], [2.565, 6.639, 17.453], [1.21, 6.819, 21.256], [7.878, 5.05, 19.417], [10.234, 3.316, 22.651], [7.77, 10.309, 17.692], [7.575, 8.568, 21.552], [0.89, 8.566, 23.073], [2.603, 8.472, 19.378], [5.726, 2.728, 14.282], [1.87, 7.498, 12.418], [8.498, 5.827, 15.028], [4.195, 8.619, 11.947], [8.517, 9.742, 13.601], [6.508, 5.145, 16.884], [9.615, 7.126, 15.507], [2.086, 5.757, 14.62], [5.211, 0.056, 15.607], [4.001, 7.074, 13.67], [8.575, 1.866, 14.072], [2.672, 1.368, 11.246], [6.6, 9.509, 15.366], [9.946, 3.062, 12.107], [6.813, 1.129, 11.677], [4.999, 5.034, 18.687], [-0.166, 8.4, 19.09], [8.549, 0.926, 15.509], [8.982, 3.565, 13.567], [0.17, 10.261, 17.493]]}, "run_times": ["melt and quench of 2 cells with the learned potential PET-MAD, 64 runs (164 atoms): 3,118 to 6,490 s each on 4 vCPUs (AMD EPYC).", "r²SCAN relaxation in VASP, 128 runs (164 atoms): 824 to 10,440 s each on 16 vCPUs (AMD EPYC, Intel Xeon).", "HSE06 single point in VASP, 4 runs (164 atoms): 1,146 to 2,116 s each on 16 vCPUs (AMD EPYC)."]}